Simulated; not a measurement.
{"formula": "V2FePt9", "space_group": "P4/mmm", "property": "orbital make-up of the electronic states", "method": {"name": "r²SCAN, with Löwdin's projections of the states", "program": "our DFT code", "known_error": "In our tests on 61 crystals, our DFT code and VASP agreed within 0.05 eV on a centre and 1 point on a share nine times in ten, but another choice of orbitals often changes a share by 10 to 60% of itself, and typically moves a centre by 0.1 eV, or by 0.3 for an early metal's d and 0.7 for a metal's p."}, "notes": ["Our DFT code projects the states on free atoms' orbitals, made orthogonal by Löwdin's method, and our own script averages over energy, so counts and shares are approximate.", "A shell's centre is the mean energy of the middle 80% of its filled states, over all its element's atoms, and its marks are the means around their 10% and 90% points. Its count includes its share of the bonds, so a formally empty shell has one too.", "Energies are from the Fermi level, and states are counted down to −12 eV, or −17 for V 3d. A shell may have gaps between its marks, so its centre is a mean and needn't be a level. Weight in a distant band can pull a mark far out, and the centre too.", "Densities of states are of both spins, and are converged to about 5%, except beside narrow peaks and in dips. Those at the Fermi level are averaged over about 0.1 eV, so beside a steep edge they take in its tail.", "The rest of the states lies in shells that aren't named, such as most elements' outer s, or in no orbital, as between the atoms. Most metals' empty p shells aren't projected on, so their neighbours' counts and shares take in part of that weight.", "These states are calculated without spin–orbit coupling, which would split Pt 5d.", "The remaining notes are on the crystal's structure and ground state.", "r²SCAN can give a metal moments that are too large, or that the real one lacks, and can choose the wrong order."], "caution": "The crystal's structure or ground state is in some doubt; see the notes after the results.", "structure": {"cell": {"a": 3.885, "c": 11.734}, "sites": [["V", "2g", 0, 0, 0.3297], ["Fe", "1a", 0, 0, 0], ["Pt", "1c", 0.5, 0.5, 0], ["Pt", "2e", 0, 0.5, 0.5], ["Pt", "2h", 0.5, 0.5, 0.3341], ["Pt", "4i", 0, 0.5, 0.1678]], "relaxed_in": "r²SCAN", "starting_structure": "a calculated one from the Alexandria database"}, "values": {"filled_shells": {"V 3d": {"electrons_per_atom": 3.7, "centre_eV": -2.4, "lower_mark_eV": -5.8, "upper_mark_eV": -0.4}, "Fe 3d": {"electrons_per_atom": 6.3, "centre_eV": -4.32, "lower_mark_eV": -6.3, "upper_mark_eV": -1.5}, "Pt 5d": {"electrons_per_atom": 9.0, "centre_eV": -3.86, "lower_mark_eV": -6.3, "upper_mark_eV": -1.3}}, "states_at_the_fermi_level_per_eV_per_atom": 0.71, "mean_states_per_eV_per_atom_in_ranges_from_the_fermi_level": {"−1.5 to 0 eV": 0.81, "−0.3 to 0 eV": 0.78, "0 to 0.3 eV": 0.78, "0 to 1.5 eV": 0.91}, "shares_at_the_fermi_level_percent": {"Pt 5d": 66, "V 3d": 21, "Fe 3d": 8, "the rest": 5}, "states_at_the_fermi_level_per_eV_per_atom_of_its_element": {"V 3d": 0.88, "Fe 3d": 0.73, "Pt 5d": 0.62}}, "ground_state": {"method": "r²SCAN", "program": "our DFT code", "energy_above_hull_meV_per_atom": 0, "magnetic_order": "antiferromagnetic", "kind_of_order_is_decided_in_this_method": false}, "notes_on_the_results": {"notes": ["Within 1.5 eV of the Fermi level the density of states, per eV and atom and averaged over about 0.1 eV, is highest (1.35) at +0.45 eV. It stays above half of that from −0.72 to +1.08 eV. Within 1.5 eV of the Fermi level it is lowest (0.56) at +1.15 eV.", "The remaining notes are on the crystal's structure and ground state.", "The magnetic order is undecided, since the lowest states are too close to rank with confidence."]}, "run_times": {"this_property": ["Our DFT code, r²SCAN single point with density of states (24 atoms, 243 k-points, 867-point k-mesh for the density of states, spin-polarised): 88 s on 16 vCPUs (AMD EPYC)."]}}